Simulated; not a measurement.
{"series": "Crystals of Ta with 1 ligand bound by 5 C, 1 ligand bound by 7 C", "what_changes": "the ligands, or the crystal's form", "about": "These values are gathered from the members' own records, and the series may have further members that aren't given here. A pair of members is compared in the methods that have both. The methods disagree on it if two put it in opposite orders, each by more than any stated margin, and it's otherwise too close to tell if one is within that margin. Signs are counted likewise. A percentage is null where the mean size is within the margin. Agreement between methods doesn't show that they're right.", "quantities": [{"quantity": "the static energy of sublimation, in kJ/mol", "methods_and_checks": ["Plane-wave PAW DFT in VASP 6.6.1, at 520 eV, without spin–orbit coupling. rev-vdW-DF2 relaxed the crystal, with its cell and in its starting symmetry unless a mode at Γ proved clearly unstable, and the free molecule. r²SCAN-D4, r²SCAN+rVV10 and, in all but the dearest crystals, PBE0-D4 are single points on those structures. The compound is taken to stay this crystal and to evaporate whole: melting, other crystal forms, the loss of a ligand and decomposition weren't calculated, so a value doesn't show that it can be sublimed. In a check against measurements, rev-vdW-DF2 met our marks for enthalpies and temperatures, but missed our mark for changes between like compounds. They're mostly halides, carbonyls, cyclopentadienyls and β-diketonates, with no amide or alkoxide. Some vibrations, single points and gases' shapes were redone after its first scores. On 69 measured crystals the enthalpy's mean error was 13% in rev-vdW-DF2, 13% in r²SCAN-D4, 19% in r²SCAN+rVV10 and 11% in PBE0-D4, with biases of +8%, +3%, +17% and +3%. Part of that is the measurements', as two of one compound differ by 13% on average, in the 39 that have several. In rev-vdW-DF2 the change between 92 like pairs was off by 14 kJ/mol (81% of its mean size), with the right sign in 40 of the 53 changes of 10 kJ/mol or more. On 29, the kelvins at which a measured pressure is reached were off by 8%, 12%, 8% and 12%, in that order of methods, and the pressures by a mean 1.0, 1.6, 1.0 and 1.7 powers of ten. For the 16 metal-organics, hypothetical packings included, log10 of the calculated pressure over the measured one averaged +1.2, +1.9, +0.1 and +2.4, and 9 M(acac)3's entropies of sublimation were 12 to 20% too high, which r²SCAN+rVV10's high enthalpies offset. Hypothetical packings were off by 24% in 25 enthalpies and 15% in 6 temperatures, in rev-vdW-DF2. The worst temperature, ZrBr4's, was off by -44%."], "members": [{"member": "Ta(C7H7)(C5H4Me) (C7H7 is C1=CC=C[CH-]C=C1; C5H4Me is Cc1cc[cH-]c1) in P2_1/c, COD 4304127", "rev-vdW-DF2": 106.8, "r²SCAN-D4": 93.4, "r²SCAN+rVV10": 111.2, "PBE0-D4": 91.3}, {"member": "Ta(C5Me5)(C7H7) (C5Me5 is Cc1c(C)c(C)[c-](C)c1C; C7H7 is C1=CC=C[CH-]C=C1) in Pnma, COD 4304128", "rev-vdW-DF2": 114.2, "r²SCAN-D4": 100.5, "r²SCAN+rVV10": 120.4, "PBE0-D4": 95.1}], "agreement": {"margin": 2.0, "all methods": {"on_each_member's_sign": {"agree": 2, "disagree": 0}, "on_each_pair's_order": {"agree": 1, "disagree": 0}}, "r²SCAN-D4 against rev-vdW-DF2": {"on_each_member's_sign": {"agree": 2, "disagree": 0}, "on_each_pair's_order": {"agree": 1, "disagree": 0}, "mean_difference": -13.5, "mean_absolute_difference_as_percent_of_the_mean_size": 12.3, "mean_absolute_difference_in_changes_between_members_as_percent_of_their_mean_size": 4.1}, "r²SCAN+rVV10 against rev-vdW-DF2": {"on_each_member's_sign": {"agree": 2, "disagree": 0}, "on_each_pair's_order": {"agree": 1, "disagree": 0}, "mean_difference": 5.3, "mean_absolute_difference_as_percent_of_the_mean_size": 4.8, "mean_absolute_difference_in_changes_between_members_as_percent_of_their_mean_size": 24.3}, "PBE0-D4 against rev-vdW-DF2": {"on_each_member's_sign": {"agree": 2, "disagree": 0}, "on_each_pair's_order": {"agree": 1, "disagree": 0}, "mean_difference": -17.3, "mean_absolute_difference_as_percent_of_the_mean_size": 15.7, "mean_absolute_difference_in_changes_between_members_as_percent_of_their_mean_size": 48.6}}}]}